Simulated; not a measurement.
{"formula": "Ba(IO3)2", "space_group": "C2/c", "property": "phonon spectrum", "method": {"name": "harmonic phonons by finite displacements in r²SCAN", "program": "The DFT code for the forces and phonopy 4.13 for the interpolation, with our own scripts for the force constants and sums", "known_error": "In our tests of r²SCAN on insulators without moments, the highest optical frequency at Γ, without any longitudinal shift, was typically 1.3% from the measured one (91 crystals) and the entropy at 298 K 1.2% (62), with nine in ten within about 6 and 4%, but one soft polar mode was 30% too low."}, "notes": ["The force constants are from frozen waves at 6 distinct wavevectors, on a superlattice that is at least 14 Å across.", "The LO–TO splitting is from Born charges and ε∞ found by perturbation theory with r²SCAN.", "The optical frequencies at Γ are without the shift of the longitudinal modes.", "The sums over the modes are given whether or not the crystal survives to each temperature, and leave out anharmonicity and thermal expansion.", "An instability between the calculated wavevectors could be missed, as could a weak one to a uniform strain.", "The Debye temperature is that of a Debye spectrum with the same mean frequency, and can lie far from the usual one, which rests on the sound waves.", "The dispersion's lines are in the reciprocal axes of the conventional cell, and run from Γ up to the wave that doubles the primitive cell. A point with * is interpolated, which is least sure for the lowest branches, and can make a real mode imaginary. At ζ = 0 the longitudinal modes have their shift for that direction.", "Wavevectors q are in the reciprocal axes of the conventional cell.", "The values leave out spin–orbit coupling.", "The remaining notes are on the crystal's structure and ground state.", "The gap in r²SCAN is typically 20 to 30% too narrow, by our tests."], "values": {"has_imaginary_modes": false, "highest_frequency_cm-1": 823, "optical_frequencies_at_gamma_cm-1": [47, 62, 66, 74, 75, 77, 78, 94, 99, 105, 114, 120, 126, 128, 133, 139, 144, 145, 152, 157, 159, 171, 179, 209, 211, 213, 213, 313, 315, 330, 335, 343, 352, 356, 364, 373, 377, 401, 403, 727, 741, 752, 757, 758, 761, 763, 783, 791, 796, 798, 805], "highest_longitudinal_frequency_at_gamma_cm-1": 822, "frequencies_at_zone_boundary_cm-1": {"q = (1/2, 1/2, 1/2)": [29, 46, 53, 59, 65, 68, 69, 74, 79, 88, 92, 100, 108, 109, 114, 121, 125, 128, 134, 138, 141, 151, 157, 169, 187, 188, 199, 200, 210, 223, 314, 320, 337, 338, 345, 351, 361, 362, 386, 394, 395, 404, 745, 750, 752, 753, 758, 768, 777, 790, 799, 800, 803, 806], "q = (1/2, 1/2, 0)": [34, 48, 49, 55, 62, 63, 76, 79, 86, 89, 95, 95, 107, 115, 118, 120, 122, 131, 138, 144, 145, 151, 159, 166, 180, 185, 206, 208, 217, 232, 317, 323, 332, 337, 342, 352, 362, 364, 375, 380, 398, 404, 730, 733, 758, 758, 763, 769, 770, 792, 796, 801, 802, 811], "q = (0, 0, 1/2)": [40, 40, 48, 48, 74, 74, 80, 80, 88, 88, 92, 92, 100, 100, 117, 117, 129, 129, 136, 136, 151, 151, 163, 163, 192, 192, 201, 201, 220, 220, 319, 319, 339, 339, 351, 351, 358, 358, 388, 388, 394, 394, 748, 748, 759, 759, 760, 760, 784, 784, 798, 798, 809, 809], "q = (1, 0, 1/2)": [41, 41, 48, 48, 71, 71, 75, 75, 81, 81, 96, 96, 108, 108, 111, 111, 128, 128, 141, 141, 157, 157, 163, 163, 186, 186, 193, 193, 216, 216, 317, 317, 337, 337, 340, 340, 360, 360, 389, 389, 408, 408, 743, 743, 762, 762, 769, 769, 781, 781, 797, 797, 805, 805], "q = (1, 0, 0)": [42, 49, 57, 59, 66, 80, 82, 85, 87, 87, 94, 102, 105, 105, 111, 117, 122, 128, 128, 131, 142, 152, 162, 175, 184, 188, 199, 208, 228, 248, 317, 329, 333, 335, 337, 344, 350, 369, 374, 384, 392, 406, 726, 739, 751, 754, 755, 771, 772, 788, 795, 800, 805, 822]}, "dispersion_cm-1": {"(ζ, 0, 0)": {"ζ = 0": [0, 0, 0, 47, 66, 69, 74, 75, 77, 78, 94, 99, 111, 120, 126, 128, 133, 139, 144, 145, 152, 152, 159, 171, 179, 185, 209, 211, 213, 213, 313, 328, 330, 335, 343, 353, 356, 364, 377, 382, 401, 403, 727, 741, 757, 757, 761, 763, 783, 791, 795, 798, 805, 821], "ζ = 1/2*": [31, 43, 49, 61, 61, 65, 75, 81, 82, 87, 93, 99, 101, 111, 117, 122, 124, 132, 139, 143, 145, 154, 170, 175, 180, 186, 204, 207, 221, 231, 314, 329, 334, 335, 338, 353, 354, 363, 376, 383, 396, 405, 728, 739, 752, 756, 764, 769, 781, 786, 794, 800, 803, 822], "ζ = 1": [42, 49, 57, 59, 66, 80, 82, 85, 87, 87, 94, 102, 105, 105, 111, 117, 122, 128, 128, 131, 142, 152, 162, 175, 184, 188, 199, 208, 228, 248, 317, 329, 333, 335, 337, 344, 350, 369, 374, 384, 392, 406, 726, 739, 751, 754, 755, 771, 772, 788, 795, 800, 805, 822]}, "(0, ζ, 0)": {"ζ = 0": [0, 0, 0, 47, 62, 66, 75, 75, 77, 82, 94, 99, 105, 114, 120, 126, 133, 138, 139, 144, 146, 153, 157, 159, 171, 179, 209, 211, 213, 230, 315, 330, 332, 335, 343, 352, 356, 373, 375, 377, 401, 403, 727, 741, 752, 757, 758, 761, 783, 791, 794, 796, 805, 806], "ζ = 1/2*": [35, 38, 41, 64, 66, 70, 74, 78, 82, 86, 87, 97, 103, 115, 118, 124, 132, 132, 137, 141, 145, 149, 150, 163, 180, 182, 202, 208, 217, 238, 319, 319, 335, 338, 347, 348, 353, 372, 373, 382, 397, 404, 731, 732, 753, 754, 757, 766, 777, 791, 793, 803, 803, 813], "ζ = 1": [42, 49, 57, 59, 66, 80, 82, 85, 87, 87, 94, 102, 105, 105, 111, 117, 122, 128, 128, 131, 142, 152, 162, 175, 184, 188, 199, 208, 228, 248, 317, 329, 333, 335, 337, 344, 350, 369, 374, 384, 392, 406, 726, 739, 751, 754, 755, 771, 772, 788, 795, 800, 805, 822]}, "(0, 0, ζ)": {"ζ = 0": [0, 0, 0, 47, 63, 66, 74, 75, 77, 78, 94, 99, 108, 120, 125, 128, 133, 139, 142, 144, 145, 152, 159, 167, 171, 179, 209, 211, 213, 215, 313, 330, 333, 335, 343, 352, 356, 364, 377, 388, 401, 403, 741, 741, 757, 757, 761, 763, 783, 791, 795, 798, 805, 816], "ζ = 1/4*": [23, 23, 46, 54, 60, 65, 72, 76, 81, 86, 90, 95, 106, 121, 122, 123, 126, 135, 139, 140, 145, 156, 159, 166, 178, 189, 204, 207, 215, 220, 315, 324, 336, 340, 343, 354, 355, 363, 381, 389, 396, 401, 740, 752, 755, 758, 759, 763, 785, 787, 797, 798, 805, 814], "ζ = 1/2": [40, 40, 48, 48, 74, 74, 80, 80, 88, 88, 92, 92, 100, 100, 117, 117, 129, 129, 136, 136, 151, 151, 163, 163, 192, 192, 201, 201, 220, 220, 319, 319, 339, 339, 351, 351, 358, 358, 388, 388, 394, 394, 748, 748, 759, 759, 760, 760, 784, 784, 798, 798, 809, 809]}}, "density_of_states": {"bin_width_cm-1": 50, "percent_of_modes": [4, 18, 17, 10, 6, 0, 10, 10, 2, 0, 0, 0, 0, 0, 4, 14, 5]}, "mean_frequency_cm-1": 319, "mean_frequency_by_element_cm-1": {"Ba": 96, "I": 190, "O": 400}, "debye_temperature_of_the_mean_frequency_K": 613, "widest_gap_cm-1": 311, "branch_groups": [{"branches": 30, "range_cm-1": [0, 248], "kinetic_energy_percent": {"O": 48, "I": 32, "Ba": 20}}, {"branches": 12, "range_cm-1": [313, 415], "kinetic_energy_percent": {"O": 91}}, {"branches": 12, "range_cm-1": [726, 823], "kinetic_energy_percent": {"O": 89, "I": 11}}], "zero_point_energy_meV_per_atom": 59.4, "vibrational_free_energy_meV_per_atom": {"50 K": 59, "100 K": 55, "200 K": 40, "298 K": 16, "600 K": -94, "1000 K": -295}, "vibrational_entropy_J_per_K_mol_atoms": {"50 K": 3.6, "100 K": 9.7, "200 K": 19.6, "298 K": 26.9, "600 K": 42.0, "1000 K": 54.1}, "isochoric_heat_capacity_J_per_K_mol_atoms": {"50 K": 6.2, "100 K": 11.5, "200 K": 16.8, "298 K": 19.7, "600 K": 23.1, "1000 K": 24.2}, "isochoric_specific_heat_at_298_K_J_per_g_K": 0.364, "mean_on_site_force_constant_N_per_m": {"Ba": 88, "I": 634, "O": 215}, "rms_displacement_along_one_axis_at_298_K_Å": {"Ba": 0.112, "I": 0.111, "O": 0.139}, "rms_displacement_along_one_axis_at_0_K_Å": {"Ba": 0.04, "I": 0.039, "O": 0.068}, "rms_displacement_by_axis_at_298_K_Å": {"Ba": {"a": 0.11, "b": 0.121, "c": 0.107}, "I": {"a": 0.104, "b": 0.125, "c": 0.108}, "O": {"a": 0.135, "b": 0.151, "c": 0.134}}}, "measured": ["Measured: heat capacity 187.4 J/(mol K) (298 K).", "Measured: heat capacity 20.82 J/(K·mol of atoms) (298 K).", "Measured: standard entropy 249.4 J/(mol K) (298.15 K).", "Measured: standard entropy 27.71 J/(K·mol of atoms) (298.15 K).", "Measured: standard entropy 249.4 J/(mol K), or 27.71 J/(K·mol of atoms) (298.15 K)."], "structure": {"cell": {"a": 12.508, "b": 8.077, "c": 8.496, "beta": 128.44}, "sites": [["Ba", "4e", 0, 0.1386, 0.25], ["I", "8f", 0.1822, 0.4703, 0.6934], ["O", "8f", 0.0834, 0.3416, 0.0783], ["O", "8f", 0.1465, 0.055, 0.6506], ["O", "8f", 0.1842, 0.3991, 0.4926]], "relaxed_in": "r²SCAN", "starting_structure": "a calculated one from the Materials Project"}, "ground_state": {"method": "r²SCAN", "program": "dft", "energy_above_hull_meV_per_atom": 0, "magnetic_order": "none"}, "notes_on_the_results": {"notes": ["The zone's boundary is listed only where a wave doubles the cell. The softest mode there has 43% of its kinetic energy on Ba, 38% on I and 18% on O."]}, "run_times": {"this_property": ["r²SCAN single point, 29 runs (18 atoms, 32 k-points): 18 to 24 s each on 4 vCPUs (AMD EPYC), summing to 10 min.", "r²SCAN single point, 96 runs (36 atoms, 16 k-points): 9 to 18 s each on 16 vCPUs (AMD EPYC), summing to 23 min.", "r²SCAN DFPT permittivity and Born charges with their ground state (18 atoms, 3×3×3 k-mesh, further k-points of its own for the field's response): 20 s on 16 vCPUs (AMD EPYC).", "phonopy, phonon spectrum and thermal properties from given force constants (18 atoms): 9 s on 4 vCPUs (AMD EPYC).", "phonopy, phonon density of states from given force constants (18 atoms): 4 s on 4 vCPUs (AMD EPYC).", "phonopy, phonon dispersion from given force constants (18 atoms): 2 s on 4 vCPUs (AMD EPYC).", "Together these used 6.8 vCPU-hours."]}}